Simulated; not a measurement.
{"formula": "Nb4AlC3", "space_group": "P6_3/mmc", "property": "the elastic constants, and the bulk, shear and Young's moduli", "method": {"name": "small strains, starting from the crystal as relaxed in r²SCAN", "program": "our DFT code", "run_in": "r²SCAN", "as_run": ["Our DFT code strained the relaxed crystal, in r²SCAN."], "in_general": "The cell is strained slightly along each independent direction, its atoms are relaxed, and the elastic constants are read from the stresses, in the ground state's own method and magnetic order. The moduli are Hill's means for a dense polycrystal at 0 K. They say how a perfect crystal gives at first, and nothing of when it yields or breaks. Our DFT code, VASP or ABINIT gives the forces and stresses, and our own scripts fit the constants to them. Outside our DFT code they also relax the atoms, and they correct VASP's stress for its cutoff."}, "notes": ["Our DFT code strained the relaxed crystal, in r²SCAN."], "caution": "Some of these results are doubtful; see the notes after them.", "values": {"bulk_modulus_in_GPa": 226, "shear_modulus_in_GPa": 154, "Young's_modulus_in_GPa": 376}, "structure": {"cell": {"a": 3.142, "c": 24.278}, "sites": [["Nb", "4e", 0, 0, 0.157], ["Nb", "4f", "1/3", "2/3", 0.0551], ["Al", "2c", "1/3", "2/3", 0.25], ["C", "2a", 0, 0, 0], ["C", "4f", "1/3", "2/3", 0.6083]], "relaxed_in": "r²SCAN", "starting_structure": "a calculated one from the Materials Project"}, "notes_on_the_results": {"notes": ["Elastic constants in GPa (atoms relaxed under strains of about 2%, x along a and y in the plane of a and b): C₁₁ = 442, C₁₂ = 129, C₁₃ = 135, C₃₃ = 362, C₄₄ = 167.", "A polycrystal, by Hill's mean: bulk modulus 226 GPa, shear modulus 154 GPa, Young's modulus 376 GPa, Poisson's ratio 0.22.", "A strain moves atoms by up to 0.06 Å, so a constant may depend on the strain's size."]}, "run_times": {"this_calculation": ["Our DFT code, r²SCAN relaxation in a fixed cell for the elastic constants, 3 runs (16 atoms, 1,452 k-points): from 98 s (5 steps) to 4.5 min (6 steps) on 4 vCPUs, summing to 9.9 min.", "Our DFT code, r²SCAN relaxation in a fixed cell for the elastic constants, 2 runs (16 atoms, 1,452 k-points, 6 steps): 1.8 to 5.5 min each on 16 vCPUs.", "Our DFT code, r²SCAN single point for the elastic constants (16 atoms, 1,452 k-points): 17 s on 4 vCPUs (AMD EPYC 9R45).", "Together these used 2.6 vCPU-hours."]}}